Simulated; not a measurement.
{"formula": "La2MgGa7", "space_group": "P-4m2", "property": "surface energy and work function", "of": {"face": "(1 0 0)", "terminations": ["LaGa4, with LaMgGa3 at 2.20 Å beneath it as cut", "LaMgGa3, with LaGa4 at 2.19 Å beneath it as cut"]}, "method": {"name": "r²SCAN on a slab", "program": "dft", "known_error": "In our r²SCAN tests, work functions were 0.2 eV too low on average and up to 0.7 (37 faces of 16 crystals), and five elements' mean surface energies within 21% of measurement; compounds' are untested."}, "notes": ["The surface stress is rough: in our test on one face of a metal, it went from 0.8 to 1.9 N/m with the mesh and the thickness.", "The cut breaks 23.2 La–Ga (3.33 to 3.55 Å), 10.6 Ga–Ga (2.59 to 3.11 Å), 6.3 Mg–Ga (2.68 to 3.11 Å) and 2.1 La–Mg (3.55 Å) bonds per nm², for the two new faces together.", "The slab's two sides differ, so its energy and stress are their means, and any pair of numbers is in the order of the terminations.", "The slab is bare and stoichiometric. A learned potential (PET-OMat) chose its cut and starting positions, from which r²SCAN relaxed it, with its middle held. A reconstruction may have been missed, and no other thickness was tried."], "structure": {"cell": {"a": 4.391, "c": 10.779}, "sites": [["La", "2g", 0, 0.5, 0.2591], ["Mg", "1a", 0, 0, 0], ["Ga", "1b", 0.5, 0.5, 0], ["Ga", "1c", 0.5, 0.5, 0.5], ["Ga", "1d", 0, 0, 0.5], ["Ga", "2g", 0, 0.5, 0.6281], ["Ga", "2g", 0, 0.5, 0.8582]], "relaxed_in": "r²SCAN", "starting_structure": "a calculated one from the Alexandria database", "slab": {"atoms": 30, "thickness_A": 13.2, "surface_cell": {"a": 4.39, "b": 10.78, "gamma": 90.0}}}, "values": {"mean_surface_energy_J_per_m2": 0.81, "work_function_eV": [3.87, 3.7], "mean_tensile_surface_stress_averaged_over_directions_N_per_m": 1.7, "outer_atoms_move_out_from_slab_middle_A": [{"La": -0.15, "Ga": {"least": -0.07, "greatest": 0.27}}, {"Ga": {"least": -0.04, "greatest": 0.22}, "La": -0.16, "Mg": 0.29}]}, "ground_state": {"method": "r²SCAN", "program": "dft", "energy_above_hull_meV_per_atom": 21, "magnetic_order": "none"}, "run_times": {"this_property": ["The learned potential PET-OMat, first guess at the structure, which DFT may not use (10 atoms): 9 s on 4 vCPUs (AMD EPYC).", "The learned potential PET-OMat, screening and relaxations of candidate slabs, 3 runs (at most 112 atoms): from 39 s (1 face) to 4.8 min (13 faces) on 16 vCPUs (AMD EPYC), summing to 6.3 min.", "r²SCAN relaxation in a fixed cell, 4 runs (cell with vacuum): from 36 s (20 atoms, 45 k-points, 5 steps) to 2.9 min (30 atoms, 36 k-points, 5 steps) on 16 vCPUs (Intel Xeon), summing to 5.4 min.", "r²SCAN single point, 7 runs: from 29 s (10 atoms, 1,170 k-points) to 1.7 min (10 atoms, 1,125 k-points) on 16 vCPUs, summing to 6.7 min.", "Together these used 4.9 vCPU-hours.", "These runs were for 4 cuts of its faces together."]}}